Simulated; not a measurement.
{"film": "amorphous In–Ga–Zn oxide (In:Ga:Zn = 2:1:3)", "defect": "an oxygen vacancy", "method": "Plane-wave PAW DFT in VASP 6.6.1, with the potentials In_d, Ga_d_GW, Zn, O and H, at 450 eV, in a periodic amorphous cell of about 72 metal atoms, made self-consistent at the one k-point (¼, ¼, ¼). Each run begins with a rough one in PBEsol, which in a charged cell gives a BRMIX warning, as it starts from neutral atoms. Every run is a single point at a structure that r²SCAN relaxed in our DFT code, in a cell that a learned potential had quenched. A defect's structure is a minimum from a search about one site. It needn't be the lowest there, nor its charge the stable one. The cell has one defect for about 100 O, and a uniform background cancels any charge. Its O are matched to the perfect film's by the least movement, which also names any vacant site, and a distance from the defect is from the nearest of that site and its H. r²SCAN and LAK are meta-GGAs, and HSE06 is a screened hybrid. A shift is a core electron's binding energy, as XPS sees it, less its element's mean in the perfect cell. An initial-state shift has no hole, and is that of the depth of r²SCAN's 1s level, for the metals too. A shift with the hole comes from the cost in total energy of taking an electron from one atom's O 1s, In 3d, Ga 2p or Zn 2p shell and out of the cell, while the valence electrons relax, without spin, and the atoms and the other core electrons are held. That cost less the 1s level's depth is set against its mean over eight O, or two atoms of that metal, drawn at random from the perfect cell, and the difference is added to the initial-state shift. A defect's cell is aligned with the perfect one on the levels of the half of the atoms that lie furthest from the defect. The atoms described are any hydroxyl's O, the nearest metal to any H on metal and, where electrons are trapped, the nearby metal or pair of metals whose spheres gain most s electrons in r²SCAN. Beside an H, those must also match the metals that hold the electrons in our DFT code. If that leaves no O or no metal, the most changed one is added, which is that within 4 Å whose 1s level the defect moves most, up or down. In, Ga and Zn count as bonded to O within 2.65, 2.35 and 2.5 Å, and to H within 2.45, 2.2 and 2.25, and H to O within 1.3.", "film's_making": "The film is modelled by 7 cubic, periodic and stoichiometric cells of 162 atoms, with no surface and no hydrogen of their own. A learned potential cooled each from a melt, at 10 K/ps from 1,900 to 700 K, at no pressure. 3 more of this film's cells were dropped for beginning to crystallise. r²SCAN relaxed the cells to zero pressure, though a cube keeps a shear stress of about 1 GPa, and aged them: it put a vacancy (neutral, and +2) or a proton at each O, or a hydride beside each metal atom, relaxed, undid that and relaxed again, and kept any form that was over 0.04 eV lower with no O–O or metal–metal bond. A wider search can still find lower ones. A sputtered or ALD film isn't made so, and its structure may differ.", "known_errors": "An initial-state shift can have the wrong sign beside a defect: in our first 450 or so defects, r²SCAN's hole added 0.4 to 1.0 eV at a hydroxyl, and took 0.3 to 1.0 eV from a metal with trapped electrons, 0.2 ± 0.1 from a hydride's metal and 0.1 ± 0.2 from an O beside a vacancy. Beside a charged defect that was alone, with no free carriers, the shifts would be roughly 0.2 eV higher for each positive charge and lower for each negative one, which can be 100% of them, and that isn't added. The few drawn atoms leave the zero of the shifts with a hole unsure by about 0.04 eV, or 8% of a shift of 0.5 eV. In five defects' cells, a cutoff of 600 eV or four k-points moved r²SCAN's shifts by at most 0.01 eV, or 2% of their mean size. Between gases, such shifts were within about 5% of those of PySCF with all electrons, though each metal had only two or three gases. No larger cell was tried, and no second code has repeated a film.", "lab_check": "Against hydroxyls' measured O 1s shifts in eight crystalline hydroxides and oxyhydroxides, r²SCAN's were 14% (0.16 eV) off on average, mostly too small, which passes our bar of 25%. LAK's and HSE06's were 12% off. In amorphous InGaZnO₄, ZnGa₂O₄ and ZnAl₂O₄, seven separations of O 1s from a metal's line, less the same in that metal's own oxide, were 92% (0.23 eV) off in r²SCAN, which misses that bar, though the sources themselves scatter by 0.1 to 0.3 eV. The shifts of metal–metal bonds in GaSe and InSe had the right sign and were 33% too small, but are too few for a test. No shift at a vacancy or a hydride was checked.", "series": "XPS shifts: oxygen vacancies in amorphous In–Ga–Zn oxide (In:Ga:Zn = 2:1:3)", "cell": {"name": "cell 6, site 119", "atoms_with_no_defect": "In24 Ga12 Zn36 O90", "side_Å": 12.56, "film's_density_g/cm³": 6.06}, "charge": "+2", "metals_about_the_vacant_site_in_the_perfect_film": "In3Zn", "atoms_within_4_Å_of_the_defect_or_described_below,_by_their_numbers_in_this_cell,_xyz_in_Å": "the vacant site: 0.00 0.00 0.00; O 79: 0.89 0.05 -1.40; O 92: 0.24 0.88 1.96; In 10: 0.22 -1.94 -0.99; Zn 40: 1.92 0.89 1.03; In 11: -0.20 1.91 -1.45; In 20: -1.18 -0.72 2.09; O 80: 0.25 -2.27 1.42; O 122: -1.94 -1.64 -0.99; Zn 66: -2.76 0.10 -0.60; O 139: -2.54 0.63 1.27; O 141: 1.55 2.53 -0.22; O 140: -2.02 1.19 -2.11; Zn 63: -1.49 2.22 1.84; O 93: 3.21 -0.58 0.78; O 119: -1.28 3.19 0.16; Zn 39: 2.42 0.22 -2.66; O 136: 2.14 -2.88 -0.59; In 17: 2.43 -2.46 1.59; Zn 50: -2.47 -3.10 0.30; Zn 52: 3.57 -1.49 -0.93", "atoms": [{"line": "O 1s of atom 80", "is": "the most changed O within 4 Å", "neighbours_(and_how_many_O_each_metal_has)": "Ga at 1.92 Å (4 O), In at 2.19 Å (6 O), In at 2.21 Å (5 O), In at 2.43 Å (6 O)", "from_the_defect_Å": 2.69, "in_the_perfect_film": "Ga at 1.84 Å (4 O), In at 2.08 Å (6 O), In at 2.17 Å (6 O)", "moved_from_there_Å": 0.33, "initial-state_shift_in_r²SCAN_eV": 0.83, "of_which_the_change_from_the_perfect_film_eV": 0.78, "shift_with_the_hole_eV": {"r²SCAN": 0.68, "LAK": 0.74, "HSE06": 0.74}}, {"line": "In 3d of atom 10", "is": "the most changed metal within 4 Å", "neighbours": "O at 2.11, 2.14, 2.18, 2.18, 2.43 and 2.58 Å; nearest metal Zn at 3.20 Å", "from_the_defect_Å": 2.19, "in_the_perfect_film": "O at 2.05, 2.08, 2.21, 2.23 and 2.26 Å; nearest metal Zn at 3.29 Å", "moved_from_there_Å": 0.52, "initial-state_shift_in_r²SCAN_eV": 0.65, "of_which_the_change_from_the_perfect_film_eV": 0.41, "shift_with_the_hole_eV": {"r²SCAN": 0.61, "LAK": 0.64, "HSE06": 0.63}}], "other_atoms_within_4_Å": {"columns": "the atom (and its neighbours), its distance from the defect in Å, its initial-state shift in r²SCAN, and the change in that from the perfect film, in eV", "rows": ["O 79 (In2Zn, was In2Zn2) 1.66 0.26 0.25", "O 92 (InZn3) 2.16 -0.10 0.65", "Zn 40 (4 O, was 5 O) 2.36 0.19 0.39", "In 11 (5 O, was 6 O) 2.41 0.63 0.35", "In 20 (5 O, was 6 O) 2.50 -0.09 0.32", "O 122 (InGaZn2) 2.72 0.85 0.41", "Zn 66 (4 O) 2.83 -0.08 0.10", "O 139 (InZn3) 2.91 -0.18 0.34", "O 141 (InGaZn2) 2.98 0.73 0.01", "O 140 (InGaZn2) 3.15 -0.09 0.17", "Zn 63 (4 O) 3.25 0.18 0.31", "O 93 (In2Zn2) 3.36 0.38 0.09", "O 119 (InZn3) 3.44 0.57 0.34", "Zn 39 (4 O) 3.60 0.37 0.10", "O 136 (In3Zn) 3.64 0.36 0.07", "In 17 (6 O) 3.81 0.08 -0.04", "Zn 50 (4 O) 3.98 0.13 0.23", "Zn 52 (4 O) 3.98 0.52 -0.07"]}, "initial-state_shifts_in_r²SCAN_of_the_cell's_89_O": {"mean_change_from_the_perfect_film_of_the_10_within_4_Å_eV": 0.31, "greatest_eV": {"here": 1.09, "at_the_same_sites_in_the_perfect_film": 0.96}, "number_over_+0.8_eV": {"here": 4, "at_the_same_sites_in_the_perfect_film": 1}}, "rough_addition_to_the_shifts_beside_the_defect_if_it_were_alone,_with_no_background_or_free_carriers,_as_a_point_charge_in_the_film's_calculated_static_permittivity_eV": 0.37, "mean_seconds_for_one_hole_on_16_vCPUs,_with_the_last_two_starting_from_r²SCAN's_orbitals": {"the start in PBEsol": 284, "r²SCAN": 405, "LAK": 535, "HSE06": 2647}, "run_times": ["r²SCAN ground state, with core levels and field gradients, in VASP, 2 runs (161 to 162 atoms): 612 to 712 s each on 16 vCPUs (AMD EPYC, Intel Xeon).", "single points with a core hole in r²SCAN, then LAK, then HSE06, in VASP, 2 runs (161 atoms): 2,564 to 5,183 s each on 16 vCPUs (AMD EPYC, Intel Xeon).", "LAK ground state, with core levels and field gradients, in VASP (161 atoms): 702 s on 16 vCPUs (AMD EPYC).", "HSE06 ground state, with core levels and field gradients, in VASP (161 atoms): 3,624 s on 16 vCPUs (AMD EPYC)."]}